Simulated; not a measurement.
{"formula": "CaSnO3", "space_group": "Pnma", "property": "the elastic constants, and the bulk, shear and Young's moduli", "method": {"name": "small strains, starting from the crystal as relaxed in r²SCAN", "program": "our DFT code", "run_in": "r²SCAN", "as_run": ["Our DFT code strained the relaxed crystal, in r²SCAN."], "in_general": "The cell is strained slightly along each independent direction, its atoms are relaxed, and the elastic constants are read from the stresses, in the ground state's own method and magnetic order. The moduli are Hill's means for a dense polycrystal at 0 K. They say how a perfect crystal gives at first, and nothing of when it yields or breaks. Our DFT code, VASP or ABINIT gives the forces and stresses, and our own scripts fit the constants to them. Outside our DFT code they also relax the atoms, and they correct VASP's stress for its cutoff."}, "notes": ["Our DFT code strained the relaxed crystal, in r²SCAN."], "structure": {"cell": {"a": 5.684, "b": 7.894, "c": 5.513}, "sites": [["Ca", "4c", 0.0533, 0.25, 0.4859], ["Sn", "4a", 0, 0, 0], ["O", "4c", 0.4614, 0.25, 0.6036], ["O", "8d", 0.2013, 0.5543, 0.6979]], "relaxed_in": "r²SCAN", "starting_structure": "a measured one from the Crystallography Open Database"}, "values": {"bulk_modulus_in_GPa": 166, "shear_modulus_in_GPa": 89, "Young's_modulus_in_GPa": 227}, "notes_on_the_results": {"notes": ["Elastic constants in GPa (atoms relaxed under strains of about 1%, x along a and y in the plane of a and b): C₁₁ = 303, C₁₂ = 102, C₁₃ = 121, C₂₂ = 284, C₂₃ = 101, C₃₃ = 265, C₄₄ = 80.7, C₅₅ = 90.7, C₆₆ = 99.4.", "A polycrystal, by Hill's mean: bulk modulus 166 GPa, shear modulus 89.0 GPa, Young's modulus 227 GPa, Poisson's ratio 0.27."]}, "run_times": {"this_calculation": ["Our DFT code, r²SCAN relaxation in a fixed cell for the elastic constants, 2 runs (20 atoms, 72 k-points, 4 steps): 8 to 12 s each on 16 vCPUs.", "Our DFT code, r²SCAN relaxation in a fixed cell for the elastic constants, 4 runs (20 atoms, 72 k-points, 4 steps): 21 to 38 s each on 4 vCPUs, summing to 1.9 min.", "Our DFT code, r²SCAN relaxation in a fixed cell for the elastic constants (20 atoms, 72 k-points, 1 step): 3 s on one H100 GPU.", "Together these used 13 vCPU-minutes and 3 s of an H100."]}}